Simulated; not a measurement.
{"material": "amorphous Ge₈In₅Te₆₉Se₁₈", "family": "selector and phase-change alloys", "design": {"base": "Te", "second": "Ge", "second_percent": 8, "third": "Se", "third_percent": 18, "fourth": "In", "fourth_percent": 5}, "nominal_atomic_percent": {"Ge": 8.0, "In": 5.0, "Se": 18.0, "Te": 69.0}, "method": "One cell of this glass, which learned potentials quenched from the melt and DFT then relaxed. One cell's values scatter about the glass's. The melts were cooled under a load, which was chosen to bring six trial glasses near their measured densities. So fast a quench leaves more disorder than a real glass has, and the composition may really crystallise or unmix. VASP then calculated the cells in r²SCAN+rVV10 at one k-point, without spin. A cell counts as relaxed if no force is over 0.15 eV/Å. A learned potential proposes how the ions follow a strain or a field, and directions in which it slides are pinned. That can leave one cell's modulus a fifth too high. The moduli are Voigt's averages, an upper bound. Neighbours are counted within 0.4 Å of the sum of their covalent radii but not across four-membered rings, and their means are over the atoms. The mean bond length averages each kind of bond's median. The formation energy is from the elements' crystals and molecules, whose runs had their own cutoff and k-meshes, with no correction. The electrons' responses are plain r²SCAN's. The spectrum is of independent electrons on a finer mesh, with the empty bands raised by HSE06's shift. Tauc's line is fitted where α is 100,000 to 400,000 per cm. The index is at 1550 nm, from that spectrum alone. The index leaves out the defects' absorption, below the Tauc gap or under 0.25 eV in r²SCAN. A nearly gapless cell's index can be a fifth from the others'.", "check_against_measurements": {"summary": "Against measurements on chalcogenide films and glasses, this method's mean error, and its root-mean-square error in a change, were: density 3% low and 4% (32 cases, and 1 with no value); Young's modulus 14% low and 20% (32 cases); index 7% high and 11% (18 cases); dielectric constant κ 4% high and 24% (8 cases, and 2 with no value); Tauc gap 22% low and 29% (27 cases). Over amorphous materials of all sorts, they were 1% high and 2% for 50 bond lengths, and 1% high and 13% for 53 coordination numbers. Between like materials the Tauc gap did no better than predicting no change. There were too few cases to judge dielectric constant κ. No formation energy or thermal conductivity was compared.", "properties": {"density": {"bar": "met", "least_change_taken_as_resolved": "10%"}, "Young's modulus": {"bar": "missed, with an error in a change of 20%, against a bar of 13% and 44% for predicting no change", "least_change_taken_as_resolved": "22%"}, "refractive index": {"bar": "missed, with an error in a change of 11%, against a bar of 3.5% and 22% for predicting no change", "least_change_taken_as_resolved": "13%"}, "mean bond length": {"bar": "missed, with an error in a change of 2.7% among films, against a bar of 2% and 22% for predicting no change", "least_change_taken_as_resolved": "4%"}, "mean coordination number": {"bar": "missed, with an error in a change of 13% (15% among films), against a bar of 10% and 69% for predicting no change", "least_change_taken_as_resolved": "17%"}}, "failed": {"Tauc gap, between like materials": "an error in a change of 29%, against a bar of 9% and 24% for predicting no change"}}, "atoms_in_the_cell": {"Ge": 8, "In": 6, "Se": 18, "Te": 70}, "density_g_per_cm3": 5.463, "youngs_modulus_gpa": 21.325, "mean_coordination": 2.549, "mean_bond_length_angstrom": 2.722, "formation_energy_ev_per_atom": -0.026, "bulk_modulus_gpa": 17.302, "shear_modulus_gpa": 8.236, "failures": [], "structure_from_the_learned_potential": {"cubic_cell_side_angstrom": 15.156, "positions_angstrom": {"Ge": [[0.837, 3.225, 11.357], [13.85, 2.125, 13.508], [5.613, 0.88, 3.737], [2.126, 1.714, 3.41], [10.536, 11.865, 5.833], [1.859, 4.741, 5.449], [11.673, 1.892, 0.672], [8.596, 4.349, 5.675]], "In": [[1.749, 8.285, 4.503], [5.632, 6.354, 4.771], [9.126, 1.542, 2.876], [8.217, 11.658, 8.208], [4.51, 3.357, 0.95], [8.051, 14.919, 6.059]], "Se": [[6.616, 10.156, 9.59], [7.477, 14.625, 3.192], [10.545, 14.184, 5.528], [6.235, 2.998, 2.901], [2.004, 3.244, 1.652], [2.899, 2.62, 5.535], [3.084, 6.075, 3.887], [9.775, 3.288, 1.03], [8.264, 11.173, 5.558], [13.804, 2.968, 0.6], [6.361, 4.409, 6.305], [9.471, 2.145, 5.448], [3.652, 15.144, 2.742], [11.414, 0.279, 2.36], [7.733, 14.181, 8.601], [5.566, 0.679, 6.079], [13.693, 3.752, 11.766], [11.83, 0.871, 13.652]], "Te": [[14.744, 4.751, 4.124], [12.35, 4.639, 6.109], [6.623, 6.796, 2.165], [4.105, 9.533, 14.862], [5.321, 8.361, 6.812], [0.438, 6.971, 11.743], [2.378, 8.637, 7.278], [12.613, 6.604, 1.681], [2.278, 9.762, 11.247], [5.248, 10.036, 4.346], [12.867, 7.354, 9.23], [0.881, 0.96, 12.715], [1.824, 14.101, 7.789], [14.237, 7.481, 4.738], [11.211, 12.596, 0.326], [4.197, 0.295, 10.805], [12.146, 10.044, 15.009], [14.704, 1.175, 3.665], [9.864, 2.447, 9.958], [1.807, 5.728, 7.903], [8.772, 8.173, 4.921], [2.569, 12.152, 14.687], [11.854, 6.294, 14.087], [14.95, 10.445, 1.682], [5.709, 13.381, 14.875], [10.516, 8.101, 7.385], [6.401, 11.692, 11.664], [4.93, 6.667, 9.414], [14.06, 11.867, 13.005], [4.943, 1.704, 13.855], [14.071, 0.225, 6.218], [9.151, 6.253, 14.543], [8.198, 14.65, 15.056], [2.126, 12.473, 5.472], [2.43, 5.091, 12.241], [8.399, 8.704, 13.566], [11.022, 11.166, 8.317], [0.602, 8.481, 14.151], [13.433, 15.041, 9.637], [13.256, 9.462, 11.339], [2.967, 12.413, 11.853], [12.249, 13.303, 11.524], [1.391, 2.768, 8.764], [6.508, 10.791, 0.641], [7.449, 5.974, 10.086], [8.722, 14.609, 12.375], [12.481, 10.973, 4.307], [9.302, 11.727, 2.103], [6.461, 3.58, 12.517], [5.032, 12.522, 5.478], [14.54, 9.14, 7.504], [14.2, 12.399, 6.066], [4.632, 6.1, 0.386], [9.626, 5.763, 3.753], [4.292, 13.407, 8.877], [10.912, 6.066, 11.122], [10.669, 9.132, 2.113], [10.059, 5.18, 7.705], [4.512, 8.374, 12.32], [4.188, 2.652, 9.475], [2.468, 10.416, 2.907], [14.543, 13.114, 2.119], [9.094, 8.196, 10.774], [9.099, 11.82, 12.279], [0.941, 14.52, 0.308], [13.493, 2.83, 7.841], [9.071, 2.658, 12.672], [0.195, 6.647, 0.946], [10.562, 15.068, 9.169], [14.823, 10.993, 9.63]]}}, "structure_relaxed_by_dft": {"cubic_cell_side_angstrom": 15.231, "positions_angstrom": {"Ge": [[1.157, 3.18, 11.752], [14.103, 2.073, 13.852], [5.628, 0.9, 3.797], [2.101, 1.684, 3.447], [10.5, 11.96, 5.806], [1.764, 4.689, 5.506], [11.73, 1.781, 0.714], [8.693, 4.328, 5.498]], "In": [[1.689, 8.193, 4.459], [5.618, 6.404, 4.772], [9.14, 1.412, 2.818], [8.228, 11.638, 8.19], [4.532, 3.389, 1.007], [8.036, 15.007, 6.055]], "Se": [[6.736, 10.15, 9.724], [7.44, 14.608, 3.3], [10.582, 14.301, 5.755], [6.339, 2.973, 2.888], [2.002, 3.207, 1.68], [2.784, 2.56, 5.604], [3.039, 5.968, 3.938], [9.837, 3.201, 1.004], [8.248, 11.189, 5.555], [13.854, 2.882, 0.85], [6.51, 4.51, 6.305], [9.551, 2.103, 5.371], [3.672, 15.226, 2.795], [11.406, 0.105, 2.309], [7.735, 14.179, 8.609], [5.596, 0.768, 6.137], [14.243, 4.014, 12.462], [12.03, 0.911, 13.71]], "Te": [[14.698, 4.707, 4.241], [12.483, 4.063, 6.856], [6.376, 7.152, 2.167], [4.123, 9.587, 14.867], [5.248, 8.382, 6.815], [0.924, 6.863, 11.627], [2.262, 8.625, 7.246], [12.965, 6.729, 1.442], [2.446, 9.873, 11.154], [5.232, 10.131, 4.219], [12.931, 7.434, 9.244], [0.996, 0.814, 12.984], [1.902, 14.28, 7.705], [14.212, 7.414, 4.74], [11.6, 12.386, 15.036], [4.36, 0.364, 10.727], [12.285, 9.739, 0.02], [14.798, 0.989, 3.611], [9.412, 2.513, 9.992], [1.727, 5.721, 7.952], [8.798, 8.061, 4.811], [2.555, 12.248, 14.743], [11.956, 6.083, 14.104], [15.062, 10.358, 1.55], [5.611, 13.499, 15.058], [10.548, 8.109, 7.276], [6.599, 11.811, 11.673], [5.023, 6.798, 9.405], [13.862, 12.145, 12.855], [4.811, 1.917, 13.834], [14.222, 0.199, 6.199], [9.295, 6.401, 14.731], [8.183, 14.681, 0.021], [2.116, 12.461, 5.536], [2.853, 5.057, 12.457], [8.62, 8.818, 13.628], [11.031, 11.048, 8.217], [0.755, 8.45, 13.997], [13.339, 0.482, 9.69], [13.139, 9.508, 11.322], [3.051, 12.526, 11.815], [12.1, 13.534, 11.15], [1.317, 2.848, 9.068], [6.463, 10.873, 0.497], [7.512, 6.033, 10.041], [8.737, 14.802, 12.556], [12.553, 11.226, 4.362], [9.456, 11.979, 1.729], [6.467, 3.791, 12.662], [4.935, 12.631, 5.382], [14.567, 9.288, 7.478], [14.121, 12.622, 6.357], [4.467, 6.148, 0.414], [9.719, 5.723, 3.585], [4.222, 13.351, 8.98], [11.011, 6.063, 10.986], [10.584, 9.444, 2.287], [10.02, 5.166, 7.625], [4.684, 8.528, 12.312], [4.152, 2.615, 9.253], [2.595, 10.335, 2.929], [14.432, 12.947, 2.004], [9.188, 8.226, 10.817], [9.319, 12.058, 12.287], [0.962, 14.504, 0.44], [13.233, 3.432, 9.42], [9.019, 2.776, 12.795], [0.462, 6.585, 0.744], [10.348, 0.101, 9.102], [14.88, 10.987, 9.731]]}}, "run_times": ["melt and quench on a learned NEP in LAMMPS, and an anneal on PET-MAD-S 1.6, 6 runs (98 to 102 atoms): 788 to 1,038 s each on 4 vCPUs (AMD EPYC).", "r²SCAN+rVV10 relaxation in VASP, 6 runs (98 to 102 atoms): 1,184 to 2,922 s each on 16 vCPUs (AMD EPYC, Intel Xeon).", "r²SCAN response to a field in VASP (98 atoms): 5,304 s on 16 vCPUs (Intel Xeon).", "r²SCAN+rVV10 elastic constants in VASP, 6 runs (98 to 102 atoms): 952 to 1,968 s each on 16 vCPUs (AMD EPYC, Intel Xeon).", "HSE06 levels in VASP, 4 runs (98 to 102 atoms): 206 to 362 s each on 16 vCPUs (AMD EPYC).", "r²SCAN optical spectrum in VASP, 4 runs (98 to 102 atoms): 409 to 1,272 s each on 16 vCPUs (AMD EPYC, Intel Xeon).", "r²SCAN response to a field in VASP, with no result, 3 runs: 75 to 184 s each on 16 vCPUs (AMD EPYC, Intel Xeon)."]}